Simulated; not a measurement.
{"property": "capture of carriers at a defect's level", "host": "zinc-blende InP", "formula": "InP", "space_group": "F-43m", "defect": "Li on a site of In", "symbol": "Li_In", "level": "(0/-1)", "series": ["Capture at the levels of Li_In in zinc-blende InP", "Capture at the (0/-1) level of Li_In in zinc-blende InP, alone and with a neighbouring defect", "Capture at the (0/-1) level of defects on a site of In in zinc-blende InP", "Capture at the (0/-1) level of Li on a cation's site, in several hosts"], "method": "Every value is calculated by DFT, and not measured, in our plane-wave PAW DFT code. Each is under its method's name: the screened hybrid HSE06; DD-r²SCAN, which is r²SCAN with a share of 1/ε∞ = 0.103 of unscreened exact exchange; the middle-range hybrid HISS; or plain r²SCAN, whose gap is too narrow. The cell has 216 sites, on r²SCAN's lattice, with one mean-value k-point and smooth cutoffs centred on 300 eV (HSE06 and HISS) and 360 eV (DD-r²SCAN and r²SCAN). Each charge's start came from a search of many sites, shapes and spins in r²SCAN and HSE06. HSE06 relaxed those starts. To find two states that a downhill path joins, one charge's structure is then given the other charge and relaxed. Each method relaxed both states at those spins, and followed each along the line through the minima, with closed shells kept unpolarised. Lower electronic states were searched for at both minima's structures, and not at the other points. The points take a looser SCF tolerance than the default, which moved a test's energy by under 0.2 meV. Where the carrier leaves its orbital on the defect, the difference of the two curves is extended as a straight line. Levels have Kumagai and Oba's correction (Phys. Rev. B 89, 195205), and count from that method's own band edges. The ions beyond the cell are added, as a second vibration that a point charge displaces, to the relaxation energies, Huang–Rhys factors, light, barriers and cross-sections. Cross-sections follow Alkauskas, Yan and Van de Walle (Phys. Rev. B 90, 075202), on each method's anharmonic curves. All take HSE06's electron–phonon coupling with the bands within 26 meV of the edge, uncorrected for the cell's charge, and a point charge's Sommerfeld factor at HSE06's harmonic mean mass. That analysis is by our own code. There is no spin–orbit coupling, dispersion term, vibrational entropy or narrowing of the gap by vibrations.", "lab_check": {"result": "This kind missed most of the marks that were set before it was compared with measurements. Only its levels passed. The figures are HSE06's, mostly for Si, Ge and GaN, and no gate oxide or silicon nitride was checked.", "levels": "Passed in HSE06 and DD-r²SCAN, and missed in the other two. 55 of 57 were found, and missed by 0.13 eV on average (10% of the gap), and by up to 0.67. DD-r²SCAN's missed by 0.13, HISS's by 0.18 and r²SCAN's by 0.28. Differences within a host missed by 0.14 eV, which is 90% of their mean size, though those over 0.2 eV had the right sign in 93% of pairs. The only three in oxides (Ga₂O₃ and ZnO) were all about 0.4 eV too shallow (34 to 71% of their depth). HSE06's gaps of GaN and AlN are 8% too narrow, and the other hybrids' 5 to 16% too wide. Oxides' gaps may be further off.", "relaxation_energies": "Missed. 20 were too large by 0.17 eV on average (53% of the measured mean), as an offset and not a factor, and the other hybrids' were larger still. In GaN about 0.07 eV of that comes from how the measured ones are defined. Changes within a host were good to 28%, and those over 0.1 eV had the right sign in 96% of pairs. Ten phonon energies were 37% too low, largely as they leave out the ions beyond the cell.", "light": "Missed. All 16 energies were too low, by 0.45 eV on average (17%; DD-r²SCAN's missed by 12% and HISS's by 11%) and by up to 1.3 in ZnO, though changes over 0.2 eV within a host all had the right sign. Ten widths in GaN were within 11% on average, but their order was unreliable.", "cross_sections": "Missed badly. 30 of 44 got a value. The 16 that release under three times their relaxation energy were off by a median factor of 10, and by up to 10⁵. The other 14 were off by a median factor of about 6,000, and by up to 10¹⁰ or more, nearly all too low, as were all 7 at attractive centres.", "barriers": "Missed. The cross-sections' own had a value for only 11, which missed by 0.02 eV on average, or as much as their size. Of the 16 classical barriers on the curves, 8 were under 0.1 eV, and the rest were 0.12 to 2.3 eV. So a high barrier or a small cross-section here doesn't show that the real capture is slow."}, "known_error": "A random sample, of 69 levels of 25 defects, was repeated in HSE06 in a cell about twice as large, at one k-point. In gaps over 2 eV the levels moved by 0.3% of the gap on average, the relaxation energies by 1.5% of their mean and the barriers by 5% of theirs. In narrower gaps those were 1.3%, 7% and 27%, the last mostly in a few cases. Cross-sections typically moved under twofold, but at worst by over 10⁵ (in Ge). By the later, fuller set of those repeats, about one in nine distances between the minima, and one in seven Huang–Rhys factors, moved by 10% or more. Searching 26 crossings in all coordinates changed their barriers by about 20% of their mean, and lowered 5 by over 0.1 eV. In a small cell, VASP's HSE06 repeated 172 sums of the two relaxation energies to 0.3% of their mean in the wider gaps, and to 0.5% in the narrower. In one more it ended in another electronic state, and was 55% higher. A barrier that rests on an extended curve is rough. Searching 47 defects again, with three times the random moves, found a state that was over 0.1 eV lower at 5 of their 154 stable charges (3%), all in oxides.", "definitions": "Q is the mass-weighted distance along the straight line from the higher charge's minimum (x = 0) to the lower's (x = 1). A charge's relaxation energy is its energy at the other's structure above its own minimum. Its phonon energy is from the cell's curvature along Q about that minimum, and its Huang–Rhys factor counts the phonons in its relaxation. A barrier on the curves is the least classical energy at which the two states meet, with the carrier at its band's edge. Tunnelling or a crossing off the line can make a real activation energy far lower, and a repulsive centre's field adds to it. Marcus's is (released − λ)²/4λ, for the mean relaxation energy λ, where the two are within twofold. A capture is inverted if it releases more than the final charge's relaxation energy. Light's energies are vertical ones, between the level and that band's edge. They're given where they lie in the gap and both charges keep the carrier on the defect, and don't show that it glows. A width is at half height, for a Gaussian. It takes one vibration along the line for all those in the cell, and so is narrower than they would give wherever soft and stiff ones both take part. A cross-section is for direct capture by many phonons alone, into one final structure, and is the coefficient over √(3kT/m), with the density-of-states mass. It leaves out capture through excited or hydrogen-like states, other vibrations, Auger capture and light, so a real one can be far larger. The carrier is taken to be in its band, though many oxides trap holes by themselves. A host's atom between the sites, with an empty site beside it, has sometimes just swung aside by about 1 Å, with its bonds whole. A small v is a vacancy.", "notes_with_values_in_HSE06_unless_they_name_another_method": ["Some of these results are doubtful; see the notes after them."], "band_gap_eV": {"HSE06": 1.35, "DD-r²SCAN": 1.48, "HISS": 1.73, "r²SCAN": 1.03}, "level_above_valence_band_eV": {"HSE06": 0.06, "DD-r²SCAN": -0.06, "HISS": 0.16}, "distance_between_the_minima_u½Å": {"HSE06": 11.69, "DD-r²SCAN": 11.97, "HISS": 11.32}, "longest_move_of_an_atom_Å": {"HSE06": 0.98, "DD-r²SCAN": 0.98, "HISS": 1.01}, "part_of_each_relaxation_energy_from_ions_beyond_the_cell_eV": 0.03, "states": [{"charge": 0, "net_spin_μB": 0, "structure_in_HSE06": "One P lies between the sites, with 1 P at 2.27 Å and 3 In at 2.54 to 2.61 Å. One Li lies on a 4-fold site of In, with 3 P at 2.41 to 2.42 Å. A 4-fold site of P is empty, 1.05 Å from the P and 2.72 Å from the Li. Those two atoms are 3.75 Å apart. Of the host's other atoms, these have drawn apart: P–In from 2.56 to 3.97 Å.", "relaxation_is_a_rough_one_from_an_extended_curve_in": "HSE06 and DD-r²SCAN", "relaxation_energy_eV": {"HSE06": 0.47, "DD-r²SCAN": 0.12, "HISS": 0.44}, "phonon_energy_meV": {"HSE06": 33, "DD-r²SCAN": 32, "HISS": 33}, "Huang_Rhys_factor": {"HSE06": 14.0, "DD-r²SCAN": 3.6, "HISS": 13.0}}, {"charge": -1, "net_spin_μB": 1, "structure_in_HSE06": "One Li lies on a 4-fold site of In, with 4 P at 2.43 to 2.78 Å.", "relaxation_energy_eV": {"HSE06": 1.84, "DD-r²SCAN": 1.94, "HISS": 1.99}, "phonon_energy_meV": {"HSE06": 23, "DD-r²SCAN": 23, "HISS": 26}, "Huang_Rhys_factor": {"HSE06": 78.0, "DD-r²SCAN": 85.0, "HISS": 77.0}}], "electron_capture": {"reaction": "Li_In(0) + e⁻ → Li_In(-1)", "centre": "neutral", "energy_released_eV": {"HSE06": 1.28, "DD-r²SCAN": 1.54, "HISS": 1.57}, "barrier_rests_on_an_extended_curve_in": "DD-r²SCAN", "barrier_on_the_curves_eV": {"HSE06": 0.34, "DD-r²SCAN": 0.21, "HISS": 0.26}, "no_cross_section": "No usable electron–phonon coupling was obtained."}, "hole_capture": {"reaction": "Li_In(-1) + h⁺ → Li_In(0)", "centre": "attractive", "energy_released_eV": {"HSE06": 0.06, "DD-r²SCAN": -0.06, "HISS": 0.16}, "barrier_rests_on_an_extended_curve_in": "HSE06", "barrier_on_the_curves_eV": {"HSE06": 0.47, "HISS": 0.66}, "no_cross_section": "No usable electron–phonon coupling was obtained."}, "agreement_between_methods": {"the_level_lies": {"in the gap's lower half": "HSE06 and HISS", "outside the gap": "DD-r²SCAN"}, "the_lower_barrier_on_the_curves_is": {"the electron's": "HSE06 and HISS"}, "the_electron's_capture_is": {"not inverted": "HSE06, DD-r²SCAN and HISS"}, "the_hole's_capture_is": {"not inverted": "HSE06, DD-r²SCAN and HISS"}, "range_of_λ_among_the_hybrids_as_percent_of_its_mean": 17}, "atoms_in_HSE06": {"orbital_that_takes_the_carrier": "By Löwdin's projections at x = 0.44 and one k-point, which can make like atoms differ, it has 39% on P1 (mostly p), 21% on P2 (mostly p) and 9% on In4 (mostly p), and 8% on the half of the atoms that is furthest from the defect.", "bonds_and_near_distances_that_change_most_Å_from_0_to_-1": ["P2–P1 2.275 → 4.056", "P2–In4 3.969 → 2.565", "P1–Li1 3.748 → 2.782", "In1–P7 2.484 → 2.549", "In1–P6 2.484 → 2.548", "In4–P8 2.493 → 2.557"], "columns": "atom | place at x = 0, in Å from the defect's middle | move to x = 1, in Å | moments at x = 0 and 1, in μB | Bader charges likewise", "nearest_atoms": ["P1 | -0.98 -0.98 0.78 | 0.61 0.61 -0.29 | 0.00 0.52 | -0.71 -0.84", "Li1 | 1.27 1.27 -1.19 | -0.04 -0.03 0.07 | 0.00 0.03 | 0.86 0.86", "P2 | -2.59 -2.59 0.76 | -0.65 -0.65 -0.36 | 0.00 0.05 | -0.74 -0.97", "P3 | 2.59 -0.27 -2.49 | 0.00 0.01 0.02 | 0.00 0.03 | -1.08 -1.06", "P4 | -0.26 2.59 -2.49 | 0.01 0.00 0.02 | 0.00 0.02 | -1.09 -1.06", "P5 | 2.58 2.59 0.36 | 0.01 0.01 0.02 | 0.00 0.03 | -1.09 -1.06", "In1 | -1.72 -1.72 -1.54 | -0.05 -0.05 0.41 | 0.00 0.02 | 0.95 0.97", "In2 | 1.16 -1.89 1.98 | 0.08 0.12 -0.09 | 0.00 0.02 | 0.97 0.97", "In3 | -1.89 1.16 1.98 | 0.12 0.09 -0.09 | 0.00 0.02 | 0.97 0.97", "P6 | -0.19 -3.30 -2.69 | -0.08 0.06 0.12 | 0.00 0.00 | -0.96 -0.99", "P7 | -3.30 -0.19 -2.69 | 0.06 -0.08 0.12 | 0.00 0.00 | -0.96 -0.99", "In4 | -4.96 -4.96 -1.37 | 0.24 0.24 0.29 | 0.00 0.01 | 0.93 0.98", "P8 | -6.22 -3.18 -2.58 | 0.02 -0.06 0.03 | 0.00 0.00 | -0.97 -0.99"]}, "curves_in_HSE06": {"columns": "x | Q in u½Å | the cell's energy in eV above its own minimum, of Li_In(0) | of Li_In(-1). Brackets mark a point that the curve leaves out, as one charge's electrons are changing their state there or before it, and a dash one that wasn't obtained.", "points": ["-0.29 | -3.40 | 2.678 | –", "-0.23 | -2.74 | 1.458 | –", "-0.17 | -1.98 | 0.626 | –", "-0.13 | -1.51 | 0.324 | (2.243)", "0.00 | 0.00 | 0.000 | (1.814)", "0.11 | 1.30 | 0.122 | (1.711)", "0.22 | 2.60 | 0.358 | 1.602", "0.33 | 3.90 | 0.583 | 1.417", "0.44 | 5.20 | 0.725 | 1.169", "0.56 | 6.50 | 0.742 | 0.882", "0.67 | 7.80 | 0.630 | 0.581", "0.78 | 9.10 | (0.431) | 0.301", "0.89 | 10.39 | (0.225) | 0.088", "1.00 | 11.69 | (0.107) | 0.000", "1.15 | 13.41 | (0.276) | 0.221", "1.23 | 14.43 | (0.676) | 0.646", "1.32 | 15.49 | (1.471) | 1.457", "1.41 | 16.46 | (2.673) | 2.669"]}, "host_crystal": {"primitive_cell_Å": ["2.9534 -2.9534 0.0000", "-2.9534 0.0000 -2.9533", "2.9534 2.9534 0.0000"], "supercell_matrix": [[-3, -6, -3], [-3, 0, 3], [-3, 0, -3]], "nearest_image_Å": 17.7, "means_over_directions_in_r²SCAN": {"optical_permittivity": 9.74, "static_permittivity": 12.7, "mean_longitudinal_optical_phonon_meV": 42}, "masses_of_one_band_and_valley_in_HSE06": {"electron": {"density_of_states": 0.081, "harmonic_mean": 0.081}, "hole": {"density_of_states": 0.68, "harmonic_mean": 0.17}}}, "notes_on_the_results": {"notes_with_values_in_HSE06_unless_they_name_another_method": ["At the other charge's structure Li_In(0) has a lower electronic state than the one whose values are given: by 0.31 eV in HISS (net spin 2 μB).", "In HSE06 the relaxation energy of Li_In(-1) is from a calculated point that the curves leave out, where the carrier has partly spread. The extended curve passes above it, at 2.06 eV, since the spreading lowers that point and the extension can overshoot.", "In HSE06 and DD-r²SCAN the curves leave out one or more points at or between the minima, from where the energy or slope breaks from their trend, so barriers beyond that are less sure.", "In HSE06, DD-r²SCAN and HISS a curve has a hump between the minima, so the straight line is a poor path, and its barriers, phonon energies and cross-sections may be far off.", "In DD-r²SCAN the level lies outside the gap, so one of the two charges would give up its carrier to a band.", "In DD-r²SCAN the level stops moving along the line before it reaches the valence band. An excited state, which an extended curve may follow, or other motions could still take it there, so this doesn't show that holes are captured slowly.", "In DD-r²SCAN the relaxation energy of Li_In(-1) is from a calculated point that the curves leave out, where the carrier has partly spread. The extended curve passes above it, at 2.14 eV, since the spreading lowers that point and the extension can overshoot, so the electron's barrier is rough.", "In HISS the relaxation energy of Li_In(0) is from a calculated point that the curves leave out, where the carrier has partly spread. The extended curve passes above it, at 0.59 eV, since the spreading lowers that point and the extension can overshoot.", "In r²SCAN a carrier spread over the cell on relaxing, so there are no values.", "In this host bonds that should be equal can come out slightly unequal. "]}, "run_times": ["HSE06 relaxation and search for lower electronic states in our DFT code, 3 runs (216 atoms): 28 to 54 s each on one H100.", "HSE06 in our DFT code: both charges' relaxations, the points of both curves, and the searches for lower electronic states (216 atoms): 409 s on one H100.", "HSE06 relaxation of the perfect supercell, and band edges in the primitive cell, in our DFT code (216 atoms): 16 s on one H200.", "HSE06 electron–phonon couplings with the band edges in our DFT code (216 atoms): 93 s on one H100.", "DD-r²SCAN in our DFT code: both charges' relaxations, the points of both curves, and the searches for lower electronic states (216 atoms): 564 s on one H100.", "DD-r²SCAN relaxation of the perfect supercell, and band edges in the primitive cell, in our DFT code (216 atoms): 21 s on one H200.", "HISS in our DFT code: both charges' relaxations, the points of both curves, and the searches for lower electronic states (216 atoms): 433 s on one H100.", "HISS relaxation of the perfect supercell, and band edges in the primitive cell, in our DFT code (216 atoms): 27 s on one H200.", "r²SCAN in our DFT code: both charges' relaxations, the points of both curves, and the searches for lower electronic states (216 atoms): 6,080 s on 32 vCPUs (Intel Xeon).", "r²SCAN relaxation of the perfect supercell, and band edges in the primitive cell, in our DFT code (216 atoms): 27 s on 32 vCPUs (AMD EPYC)."]}